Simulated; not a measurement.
{"formula": "NdHo3S6", "space_group": "P2_1/m", "property": "effective masses", "method": {"name": "r²SCAN without spin–orbit coupling or phonons, as the bare bands' conductivity masses, averaged over each edge's carriers at 300 K", "program": "Our DFT code and BoltzTraP2 26.3.1", "known_error": "We have no test with 4f electrons in the core, and in our tests against HSE06 with spin–orbit coupling, r²SCAN's mean masses were 8% off for the electrons of 12 semiconductors and 13% off for the holes of nine, which were mostly too light."}, "notes": ["A carrier's mass is the harmonic mean over directions.", "The distance to the next band is the least at one k-point, among the states within 0.1 eV of the edge.", "Real 4f levels, which are left out, can lie within the gap, and then take the place of a band edge.", "The remaining notes are on the crystal's structure and ground state.", "Nd and Ho are calculated as trivalent, with their 4f electrons held in the core, so those moments and levels are left out. Their PAW files are pslibrary's, regenerated with an added f projector that was set by agreement with VASP.", "The gap in r²SCAN is typically 20 to 30% too narrow, by our tests."], "values": {"electron_mass_mₑ": 0.72, "electron_masses_by_direction_mₑ": {"along b": 0.41, "at 10° from the normal to the ab plane": 0.91, "at 10° from a": 1.5}, "electron_density_of_states_mass_mₑ": 0.82, "effective_density_of_conduction_states_at_300_K_per_cm3": 1.9e+19, "conduction_bottom_at": "Γ", "distance_to_the_next_conduction_band_eV": 0.61, "hole_mass_mₑ": 0.74, "hole_masses_by_direction_mₑ": {"at 3° from [10−1]": 0.35, "along b": 1.4, "at 4° from [101]": 2.0}, "hole_density_of_states_mass_mₑ": 0.99, "effective_density_of_valence_states_at_300_K_per_cm3": 2.5e+19, "valence_top_at": "Γ", "distance_to_the_next_valence_band_eV": 0.33}, "structure": {"cell": {"a": 11.026, "b": 3.967, "c": 11.301, "beta": 108.79}, "sites": [["Nd", "2e", 0.0488, 0.25, 0.1946], ["Ho", "2e", 0.1614, 0.25, 0.5866], ["Ho", "2e", 0.4405, 0.25, 0.3326], ["Ho", "2e", 0.6802, 0.25, 0.0021], ["S", "2e", 0.1178, 0.25, 0.9633], ["S", "2e", 0.3949, 0.25, 0.5589], ["S", "2e", 0.4777, 0.25, 0.1118], ["S", "2e", 0.7354, 0.25, 0.7724], ["S", "2e", 0.8036, 0.25, 0.2513], ["S", "2e", 0.918, 0.25, 0.5938]], "relaxed_in": "r²SCAN", "starting_structure": "a calculated one from the Materials Project"}, "ground_state": {"method": "r²SCAN", "program": "our DFT code", "energy_above_hull_meV_per_atom": 0, "magnetic_order_without_4f_moments": "none"}, "run_times": {"this_property": ["Our DFT code, r²SCAN single point with band energies, 6 runs (20 atoms, 20 k-points): from 13 s (bands at 39 k-points) to 35 s (bands at 255 k-points) on 16 vCPUs (AMD EPYC), summing to 2.4 min.", "BoltzTraP2, band interpolation and Boltzmann transport (20 atoms, 4 bands, 574 irreducible k-points): 14 s on 4 vCPUs (AMD EPYC).", "Together these used 40 vCPU-minutes."]}}